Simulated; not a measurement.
{"formula": "Sc2Co3Si", "space_group": "P6_3/mmc", "property": "magnetic moments under pressure", "method": {"name": "r²SCAN, from cells of slightly less and more volume with the shape and atoms relaxed, at 0 K", "program": "dft", "known_error": "In our tests of r²SCAN on three strongly magnetic metals, the net moment's fall with pressure was within 12% of the measured one in two of them, but three times too small in YFe₂, and in 29 crystals whose d ln m/d ln V was 1 or more, another meta-GGA found no magnetic order in half, and typically differed by a factor of two in the rest."}, "notes": ["The remaining notes are on the crystal's structure and ground state.", "r²SCAN puts the magnetic metals Cr, Fe and Co too low in energy beside many of their compounds, so one that has been made can seem unstable, most of all where that element is among its competing phases.", "r²SCAN can give a metal moments that are too large, or that the real one lacks, and can choose the wrong order."], "structure": {"cell": {"a": 4.911, "c": 7.949}, "sites": [["Sc", "4f", "1/3", "2/3", 0.0668], ["Co", "6h", 0.8282, 0.6564, 0.25], ["Si", "2a", 0, 0, 0]], "relaxed_in": "r²SCAN", "starting_structure": "a calculated one from the Materials Project"}, "values": {"log_moment_slope_with_log_volume": 1.89, "hydrostatic_bulk_modulus_GPa": 136}, "ground_state": {"method": "r²SCAN", "program": "dft", "energy_above_hull_meV_per_atom": 15, "magnetic_order": "antiferromagnetic"}, "notes_on_the_results": {"notes": ["With 2% less and more volume (steps of 0.02 in ln V), and the shape and atoms relaxed, in the same magnetic order, the pressure changes by +2.83 and −2.61 GPa, which is a bulk modulus of 136 GPa. Each 1% of volume changes a by 0.28% and c by 0.43%.", "The integral of the spin density's size, which is 0.88 μB per atom, changes by −3.87% when squeezed and by +3.68% when stretched, so d ln m/d ln V is 1.89."]}, "run_times": {"this_property": ["r²SCAN relaxation in a fixed cell, 5 runs (12 atoms, 700 k-points, spin-polarised): from 21 s (1 step) to 36 s (3 steps) on 16 vCPUs (AMD EPYC), summing to 2.6 min."]}}